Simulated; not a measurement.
{"formula": "BaNdCo2O5", "space_group": "P4/mmm", "property": "orbital make-up of the electronic states", "method": {"name": "r²SCAN+U (U = 2.3 eV on Co), with Löwdin's projections of the states", "program": "our DFT code", "known_error": "In our tests on eleven compounds of Cr to Ni, VASP's U, which acts on other orbitals than our DFT code's, gave the d states 1 to 9 points more of the valence edge, in one made the lowest empty state another band's, and moved the d states' centre up by up to 0.4 eV and the anion's p down by up to 0.6 in the five where those were compared, while another choice of orbitals often changes a share by 10 to 60% of itself."}, "notes": ["Our DFT code projects the states on free atoms' orbitals, made orthogonal by Löwdin's method, and our own script averages over energy, so counts and shares are approximate.", "A shell's centre is the mean energy of the middle 80% of its filled states, over all its element's atoms, and its marks are the means around their 10% and 90% points. Its count includes its share of the bonds, so a formally empty shell has one too.", "What a shell has below the lowest energy that is counted, as in the 2s bands of N, O and F, is left out, so its count can be short.", "Energies are from the Fermi level, and states are counted down to −12 eV, or −17 for Ba 5p. A shell may have gaps between its marks, so its centre is a mean and needn't be a level. Weight in a distant band can pull a mark far out, and the centre too.", "The U lowers the filled states of the shell that it acts on and raises the empty ones, so these figures depend on its size.", "Densities of states are of both spins, and are converged to about 5%, except beside narrow peaks and in dips. Those at the Fermi level are averaged over about 0.1 eV, so beside a steep edge they take in its tail.", "The rest of the states lies in shells that aren't named, such as most elements' outer s, or in no orbital, as between the atoms. Most metals' empty p shells aren't projected on, so their neighbours' counts and shares take in part of that weight.", "The empty d shell of Ba is projected on for the shares, and not for the counts.", "The d shells of Ba and Nd are wide enough to take in part of the neighbours' states, so their weight in the filled states and at the Fermi level can be too high.", "These states are calculated without spin–orbit coupling, which would split Ba 5p.", "The remaining notes are on the crystal's structure and ground state.", "A real form can lie above another if it is made at high pressure or temperature. DFT can also misrank two forms, as r²SCAN puts rutile above anatase, and hcp Co above bcc.", "Nd is calculated as trivalent, with its 4f electrons held in the core, so their moment and levels are left out. Its PAW file is pslibrary's, regenerated with an added f projector that was set by agreement with VASP.", "r²SCAN+U can choose the wrong magnetic order, or give one to a crystal that really has none.", "With a U, an order of the d orbitals can distort a crystal far more than it really does."], "caution": "The crystal's structure or ground state is in some doubt; see the notes after the results.", "values": {"filled_shells": {"Ba 5p": {"electrons_per_atom": 5.9, "centre_eV": -11.24, "lower_mark_eV": -11.5, "upper_mark_eV": -10.2}, "Nd 5d": {"electrons_per_atom": 1.3, "centre_eV": -3.4, "lower_mark_eV": -5.5, "upper_mark_eV": -1.4}, "Co 3d": {"electrons_per_atom": 7.1, "centre_eV": -3.27, "lower_mark_eV": -5.5, "upper_mark_eV": -0.5}, "O 2p": {"electrons_per_atom": 5.1, "centre_eV": -2.75, "lower_mark_eV": -5.2, "upper_mark_eV": -0.8}}, "states_at_the_fermi_level_per_eV_per_atom": 0.11, "mean_states_per_eV_per_atom_in_ranges_from_the_fermi_level": {"−1.5 to 0 eV": 0.83, "−0.3 to 0 eV": 0.68, "0 to 0.3 eV": 0.093, "0 to 1.5 eV": 0.067}, "shares_at_the_fermi_level_percent": {"O 2p": 52, "Co 3d": 43, "Nd 5d": 1, "the rest": 4}, "states_at_the_fermi_level_per_eV_per_atom_of_its_element": {"Ba 5d": 0.004, "Nd 5d": 0.01, "Co 3d": 0.21, "O 2p": 0.1}}, "structure": {"cell": {"a": 3.928, "c": 7.66}, "sites": [["Ba", "1a", 0, 0, 0], ["Nd", "1b", 0, 0, 0.5], ["Co", "2h", 0.5, 0.5, 0.2555], ["O", "1c", 0.5, 0.5, 0], ["O", "4i", 0, 0.5, 0.3037]], "relaxed_in": "r²SCAN+U (U = 2.3 eV on Co)", "starting_structure": "a measured one from the Crystallography Open Database"}, "ground_state": {"method": "r²SCAN+U", "program": "our DFT code", "energy_above_hull_meV_per_atom": 15, "magnetic_order_without_4f_moments": "antiferromagnetic"}, "notes_on_the_results": {"notes": ["Within 1.5 eV of the Fermi level the density of states, per eV and atom and averaged over about 0.1 eV, is highest (1.45) at −1.25 eV. It stays above half of that from −2.12 to −1.02 eV, which reaches beyond those 1.5 eV. Within 1.5 eV of the Fermi level it is lowest (0.049) at the upper end of that range.", "The remaining notes are on the crystal's structure and ground state.", "The crystal's relaxation began in space group Pmmm with 9 atoms in the primitive cell, and ended within 0.03 Å of the higher symmetry of space group P4/mmm.", "Another structure of this formula, one from the Materials Project in space group Fmmm, lies 15 meV per atom below the crystal.", "The electrons with a U may settle in several states, and this is the lowest that a search found in this cell.", "The crystal comes out as a metal with its U, which suits insulators: a U favours moments, and an order of charges or orbitals that would open a gap can be missed."]}, "run_times": {"this_property": ["Our DFT code, r²SCAN+U single point with density of states, 2 runs (9 atoms, 405 k-points, 2,601-point k-mesh for the density of states, spin-polarised): 1.8 to 2.2 min each on 16 vCPUs (AMD EPYC).", "Of these, the runs added for the analysis of the shells (methods run: r²SCAN+U) used 29 vCPU-minutes.", "Of these, the runs added for the analysis of the Fermi level (methods run: r²SCAN+U) used 35 vCPU-minutes.", "A calculation may also rest on runs that weren't added for it."]}}